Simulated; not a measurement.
{"material": "amorphous Si₀.₆Y₀.₄O₁.₅₄N₀.₁₇ on 4H-SiC", "family": "amorphous insulators on GaN and silicon carbide", "design": {"channel": "4H-SiC", "host": "Si", "guest": "Y", "share": 0.4, "nitrogen": 0.1}, "what": "one cell of amorphous Si₀.₆Y₀.₄O₁.₅₄N₀.₁₇", "formula": "Y16N6O63Si24", "method": "Quenched from the melt with the learned potential PET-MAD, which also gave the vibrations, and relaxed with its cell in r²SCAN (our DFT code). The gap with vibrations is from one snapshot, so its difference from the gap at rest is noisy. A gap is at Γ. It passes over one filled level for every 20 anions, and up to as many empty ones that are spread over fewer than ten atoms. The optical permittivity is from r²SCAN in VASP.", "check_against_measurements": {"summary": "Barriers for holes were compared with 18 photoemission values from three groups, mostly of simple oxides on GaN. A change of insulator within one group's values was 0.63 eV off, against 1.03 eV for predicting no change, but among the metal oxides alone it was hardly better than predicting no change. Barriers for electrons failed the same check (1.6 eV off, no better than no change), and oxynitrides, the interface's own dipole and the other properties are unchecked.", "properties": {"barrier for holes": {"bar": "missed, with an error in a change of 0.63 eV, where 0.5 was allowed and predicting no change gives 1.03", "least_change_taken_as_resolved": "0.65 eV"}}, "failed": {"barrier for electrons": "an error in a change of 1.63 eV, against a bar of 0.50 and 1.60 for predicting no change"}}, "known_limit": "Against 12 measured cases on GaN and SiC, ten of this method's conduction edges were within about 0.8 eV, as often high as low. MgO's was about 3 eV too low, and that of an oxide of Al and Ti 1.5 eV too high. So a change in the barrier for electrons between insulators was no better than predicting none.", "caveats": ["By our own rule, a cell is partly crystallised if its cations' strongest Bragg peak is over half a perfect crystal's. Glassy ones have 0.15 to 0.4 of it, and some lie between.", "The hybrid's gaps of these glasses can miss those of real films by about 2 eV either way. Silica's is 9.9 eV against a measured 8.9 (Afanas'ev and Stesmans, 2000), and MgO's barriers on GaN are 2.3 eV for holes and 0.1 for electrons, against a measured 1.2 and 2.8 (Supardan and colleagues, 2019)."], "quench_ps": 13.8, "partly_crystallised": false, "density_g_cm3": 3.325, "optical_permittivity_zz": 2.812, "gap_ev": {"r2scan": 4.452, "hse06": 5.446, "dielectric_dependent_pbe0": 7.155, "dielectric_dependent_pbe0_with_vibrations": 7.014}, "cations": {"Si": {"anions_around": 4.0, "median_bond_angstrom": 1.637}, "Y": {"anions_around": 6.812, "median_bond_angstrom": 2.365}}, "largest_force_left_ev_angstrom": 0.059, "structure_from_learned_potential": {"lattice_angstrom": [[11.713, 0.0, 0.0], [0.0, 11.713, 0.0], [0.0, 0.0, 11.713]], "sites_fractional": [["Y", 0.2671, 0.8318, 0.2056], ["Si", 0.9687, 0.6866, 0.9694], ["Y", 0.9161, 0.2103, 0.421], ["O", 0.1377, 0.6971, 0.2876], ["Si", 0.9257, 0.0019, 0.6555], ["O", 0.9989, 0.3257, 0.7816], ["Si", 0.7302, 0.286, 0.187], ["O", 0.7951, 0.9657, 0.6852], ["O", 0.3219, 0.8867, 0.3695], ["N", 0.7389, 0.2064, 0.3066], ["O", 0.6223, 0.3736, 0.1766], ["Y", 0.5327, 0.5107, 0.7203], ["O", 0.104, 0.947, 0.8791], ["O", 0.4332, 0.5495, 0.2737], ["O", 0.9721, 0.6244, 0.0963], ["O", 0.7241, 0.206, 0.0701], ["Y", 0.9546, 0.9891, 0.9808], ["O", 0.5133, 0.6639, 0.6415], ["Si", 0.1172, 0.709, 0.4234], ["Y", 0.4219, 0.8096, 0.9406], ["Si", 0.4626, 0.0961, 0.8401], ["Si", 0.7889, 0.1814, 0.9486], ["N", 0.9215, 0.0246, 0.5051], ["O", 0.8984, 0.5822, 0.3092], ["O", 0.5052, 0.1641, 0.1651], ["O", 0.3814, 0.4611, 0.0716], ["O", 0.3433, 0.0636, 0.7824], ["Si", 0.0137, 0.2951, 0.9172], ["Si", 0.0453, 0.9389, 0.5125], ["O", 0.565, 0.5805, 0.1], ["O", 0.1704, 0.0045, 0.5101], ["Y", 0.7232, 0.5346, 0.2245], ["O", 0.3055, 0.1362, 0.2965], ["O", 0.487, 0.4912, 0.477], ["Y", 0.2077, 0.1797, 0.4408], ["O", 0.9863, 0.3925, 0.3724], ["Y", 0.8199, 0.4676, 0.8596], ["O", 0.0606, 0.2351, 0.5634], ["Si", 0.1771, 0.8374, 0.9188], ["O", 0.4967, 0.6319, 0.8852], ["Si", 0.3759, 0.1125, 0.1846], ["Y", 0.946, 0.7736, 0.2375], ["O", 0.4847, 0.2267, 0.882], ["O", 0.9597, 0.4024, 0.9826], ["O", 0.7046, 0.3736, 0.4633], ["N", 0.034, 0.9074, 0.6553], ["Y", 0.2216, 0.9484, 0.7016], ["Si", 0.4246, 0.5719, 0.137], ["O", 0.384, 0.8542, 0.5949], ["O", 0.7712, 0.0459, 0.9305], ["O", 0.5106, 0.8375, 0.7798], ["O", 0.618, 0.4521, 0.9079], ["Si", 0.9714, 0.2446, 0.6684], ["O", 0.7542, 0.2695, 0.8511], ["O", 0.0509, 0.1261, 0.3208], ["O", 0.3201, 0.3187, 0.4962], ["O", 0.2691, 0.8061, 0.8188], ["O", 0.4012, 0.9783, 0.1586], ["O", 0.5045, 0.0036, 0.941], ["N", 0.8802, 0.8046, 0.9928], ["O", 0.2223, 0.735, 0.5083], ["O", 0.5714, 0.0785, 0.7475], ["Si", 0.7864, 0.4117, 0.5718], ["O", 0.7146, 0.457, 0.6851], ["O", 0.833, 0.3814, 0.1786], ["Si", 0.0412, 0.0391, 0.2135], ["Si", 0.1747, 0.2212, 0.0797], ["Si", 0.6852, 0.7771, 0.2954], ["O", 0.6419, 0.8412, 0.0021], ["O", 0.3765, 0.6971, 0.1086], ["O", 0.0987, 0.7301, 0.9522], ["O", 0.3119, 0.1916, 0.0809], ["O", 0.0576, 0.5939, 0.4702], ["O", 0.4295, 0.7071, 0.4348], ["Si", 0.492, 0.5978, 0.3883], ["Y", 0.6648, 0.9331, 0.8157], ["Si", 0.7496, 0.7584, 0.0363], ["Y", 0.4869, 0.3124, 0.0453], ["O", 0.8638, 0.5156, 0.5271], ["O", 0.5072, 0.3411, 0.6296], ["O", 0.6723, 0.1479, 0.5148], ["O", 0.1415, 0.2558, 0.9475], ["N", 0.8471, 0.2878, 0.6087], ["O", 0.9287, 0.6074, 0.8656], ["O", 0.6053, 0.8861, 0.2747], ["O", 0.7212, 0.6343, 0.9628], ["O", 0.9539, 0.1186, 0.7295], ["Si", 0.6544, 0.2456, 0.416], ["Si", 0.5064, 0.8004, 0.6473], ["Si", 0.4502, 0.3536, 0.5], ["Y", 0.0056, 0.4515, 0.1719], ["O", 0.1342, 0.3216, 0.1612], ["O", 0.5197, 0.2751, 0.407], ["O", 0.1043, 0.1007, 0.102], ["O", 0.9146, 0.0051, 0.1662], ["N", 0.751, 0.7238, 0.177], ["O", 0.6124, 0.862, 0.5874], ["Si", 0.9535, 0.5177, 0.4213], ["Si", 0.5927, 0.5762, 0.9634], ["O", 0.26, 0.8699, 0.0227], ["O", 0.0959, 0.912, 0.2213], ["Si", 0.3384, 0.8032, 0.4718], ["Y", 0.6528, 0.2313, 0.6918], ["Y", 0.5865, 0.998, 0.1227], ["Y", 0.7313, 0.9592, 0.4936], ["O", 0.6215, 0.6493, 0.3488], ["O", 0.0321, 0.8228, 0.4299], ["O", 0.7896, 0.8161, 0.3775], ["O", 0.93, 0.187, 0.9592]]}, "structure_after_r2scan": {"lattice_angstrom": [[11.804, -0.232, 0.047], [-0.232, 11.445, -0.154], [0.047, -0.154, 11.793]], "sites_fractional": [["Y", 0.2656, 0.8341, 0.2043], ["Si", 0.9592, 0.6905, 0.9698], ["Y", 0.9111, 0.2089, 0.4261], ["O", 0.1323, 0.6898, 0.279], ["Si", 0.9298, 0.9981, 0.6567], ["O", 0.0093, 0.3304, 0.7846], ["Si", 0.731, 0.2895, 0.1864], ["O", 0.8, 0.9581, 0.6885], ["O", 0.3374, 0.8781, 0.3658], ["N", 0.7381, 0.2118, 0.3049], ["O", 0.6282, 0.3796, 0.1714], ["Y", 0.5261, 0.5025, 0.7349], ["O", 0.1052, 0.9457, 0.8777], ["O", 0.415, 0.5606, 0.2706], ["O", 0.9446, 0.627, 0.0952], ["O", 0.7229, 0.1981, 0.0721], ["Y", 0.958, 0.9931, 0.9768], ["O", 0.4893, 0.649, 0.6525], ["Si", 0.1184, 0.702, 0.4154], ["Y", 0.4183, 0.8164, 0.9465], ["Si", 0.4689, 0.0945, 0.8379], ["Si", 0.7899, 0.1795, 0.9497], ["N", 0.9251, 0.0181, 0.5077], ["O", 0.8925, 0.5889, 0.3113], ["O", 0.5022, 0.1716, 0.1643], ["O", 0.3805, 0.4585, 0.0654], ["O", 0.3487, 0.0553, 0.7852], ["Si", 0.0207, 0.3018, 0.9185], ["Si", 0.0479, 0.9358, 0.5138], ["O", 0.5582, 0.5893, 0.105], ["O", 0.1739, 0.0025, 0.5071], ["Y", 0.7377, 0.5479, 0.1972], ["O", 0.2959, 0.1288, 0.2868], ["O", 0.4991, 0.482, 0.454], ["Y", 0.2048, 0.1795, 0.4367], ["O", 0.9676, 0.3916, 0.3687], ["Y", 0.8182, 0.4656, 0.8671], ["O", 0.0609, 0.2408, 0.5622], ["Si", 0.1745, 0.8381, 0.9232], ["O", 0.5029, 0.636, 0.8907], ["Si", 0.3743, 0.1122, 0.1791], ["Y", 0.9429, 0.7849, 0.2457], ["O", 0.4904, 0.2326, 0.8707], ["O", 0.9732, 0.4134, 0.984], ["O", 0.7001, 0.362, 0.4845], ["N", 0.0368, 0.9054, 0.6546], ["Y", 0.2244, 0.939, 0.7028], ["Si", 0.4175, 0.5751, 0.1343], ["O", 0.3835, 0.8489, 0.5953], ["O", 0.7754, 0.041, 0.9276], ["O", 0.4988, 0.838, 0.7836], ["O", 0.6101, 0.4485, 0.9174], ["Si", 0.9761, 0.2494, 0.6704], ["O", 0.7534, 0.2675, 0.8554], ["O", 0.0461, 0.1344, 0.32], ["O", 0.3238, 0.3183, 0.4887], ["O", 0.263, 0.7986, 0.8244], ["O", 0.4064, 0.976, 0.1539], ["O", 0.5107, 0.0111, 0.9423], ["N", 0.8753, 0.8109, 0.9781], ["O", 0.228, 0.7251, 0.4942], ["O", 0.576, 0.0734, 0.7448], ["Si", 0.7869, 0.4147, 0.5823], ["O", 0.7138, 0.4576, 0.6965], ["O", 0.8372, 0.3835, 0.1666], ["Si", 0.0431, 0.0416, 0.2143], ["Si", 0.1775, 0.2258, 0.0784], ["Si", 0.6834, 0.7855, 0.2921], ["O", 0.6396, 0.8426, 0.0004], ["O", 0.3682, 0.6986, 0.1021], ["O", 0.092, 0.7341, 0.9704], ["O", 0.3116, 0.1904, 0.0773], ["O", 0.0554, 0.5873, 0.465], ["O", 0.4462, 0.7043, 0.4443], ["Si", 0.4954, 0.5956, 0.3772], ["Y", 0.6642, 0.9255, 0.8129], ["Si", 0.7495, 0.7689, 0.0342], ["Y", 0.4906, 0.3145, 0.0398], ["O", 0.8553, 0.5238, 0.5283], ["O", 0.5054, 0.3418, 0.6254], ["O", 0.681, 0.1371, 0.5125], ["O", 0.1445, 0.2571, 0.9474], ["N", 0.8525, 0.294, 0.6182], ["O", 0.9272, 0.6093, 0.8613], ["O", 0.6071, 0.8963, 0.2786], ["O", 0.7231, 0.6285, 0.9777], ["O", 0.9575, 0.1207, 0.7295], ["Si", 0.6558, 0.2371, 0.4188], ["Si", 0.4969, 0.7894, 0.6542], ["Si", 0.4554, 0.3492, 0.4943], ["Y", 0.0108, 0.4592, 0.1715], ["O", 0.139, 0.3301, 0.1598], ["O", 0.5212, 0.2552, 0.4116], ["O", 0.1013, 0.1035, 0.1011], ["O", 0.9197, 0.9924, 0.1674], ["N", 0.7553, 0.7464, 0.1741], ["O", 0.6135, 0.8439, 0.6034], ["Si", 0.9412, 0.5199, 0.4198], ["Si", 0.5899, 0.5778, 0.9708], ["O", 0.257, 0.8801, 0.0246], ["O", 0.1014, 0.9184, 0.232], ["Si", 0.3478, 0.7956, 0.468], ["Y", 0.6519, 0.2332, 0.6903], ["Y", 0.5914, 0.0071, 0.126], ["Y", 0.7315, 0.9478, 0.5065], ["O", 0.6214, 0.6498, 0.3299], ["O", 0.0353, 0.8159, 0.4294], ["O", 0.7863, 0.8172, 0.3799], ["O", 0.9298, 0.1943, 0.9615]]}, "run_times": ["r²SCAN and HSE06 on the channel's crystal in our DFT code (8 atoms): 8 s on 16 vCPUs (Intel Xeon).", "melt, quench and vibrations of the glass with PET-MAD, 6 runs (109 atoms): 1,923 to 4,652 s each on 4 vCPUs (AMD EPYC).", "r²SCAN relaxation of the glass in our DFT code, 6 runs (109 atoms): 134 to 422 s each on 16 vCPUs (AMD EPYC, Intel Xeon).", "levels of the glass in our DFT code, once with HSE06 and twice with dielectric-dependent PBE0, 6 runs (109 atoms): 212 to 875 s each on 16 vCPUs (AMD EPYC, Intel Xeon).", "melt and quench of the insulator on the channel with PET-MAD, 10 runs (288 atoms): 916 to 1,949 s each on 16 vCPUs (AMD EPYC, Intel Xeon).", "r²SCAN relaxation of the stack in our DFT code, 10 runs (384 atoms): 210 to 417 s each on 16 vCPUs (AMD EPYC, Intel Xeon)."]}